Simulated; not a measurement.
{"fragment": "CH2CH2I", "formula": "C2H4I", "covered_by": "CH2CHCH2*, 3 in the cell, or 2.9 a nm²", "face": "Ir(111)", "about": "Part of a network of reactions for the thermal atomic layer deposition of Ir on itself. The slab was cut from the crystal at rev-vdW-DF2's lattice (a = 3.859 Å), and is 11.1 Å thick, with its lowest 67% of atoms held. In rev-vdW-DF2's tests of this slab with Cl, CO and an adatom, a finer k-mesh than the energies' moved an energy of adsorption by up to 0.02 eV (1.0%), a wider cell (where the site was the same) by 0.05 eV (2.3%), and more held layers by 0.06 eV (2.9%), where the percentages are of those energies' mean size.", "method": "Plane-wave PAW DFT in our DFT code. rev-vdW-DF2 made the structures and vibrations, from starts that learned potentials proposed, and r²SCAN+rVV10, optB88-vdW and RPBE are single points on those structures. optB88-vdW is close kin to rev-vdW-DF2, so their agreement shows little. RPBE has no dispersion, so it binds large fragments too weakly, to the slab and to each other. A star marks what is adsorbed. Energies are electronic, with no zero-point energy unless they say so. PET-MAD ran with D3 dispersion. The slab is Ir96, with its lowest 64 atoms held, in a cell of 1.03 nm² by 27.5 Å, with a dipole correction. Its k-mesh is 2×2 shifted for structures and 3×3 shifted for energies, which are extrapolated from a Gaussian smearing of 0.2 eV. Each energy had a search for lower electronic states. rev-vdW-DF2's also tested for a magnet, and the other methods have spin only where it found one. In a bond or a structure the slab's atoms are marked (s) and the layer's (l), and z is from the slab's highest atom under the layer alone. Atoms count as bonded within 1.22 times the sum of their covalent radii plus 0.1 Å, and hollows of different stacking aren't told apart. Wavenumbers are with the slab held still, so by the reduced mass the stretch of a bond to one of its atoms is too low, by up to about half where that atom is much the lighter. The layer is held still too, so the stretch of a heavy atom's bond to one of its light atoms can be several times too low. The layer's copies are spectators, and whatever the equation names is added to them. Every structure has that same count, which stay whole on the slab but are arranged anew, and its energy is taken against the layer alone, as its own search arranged it, which needn't be the lowest way. What is added can squeeze the spectators into the rest of a small cell, which can cost more than on a wide face at this coverage. Only a metal atom that is added, bare or in a complex, may bond to spectators, and not if one of its ligands is their like. Any other bond to one counts as another species, and so as another step. Whether such a layer would form, or last at a process's temperature, isn't tested here.", "the_layer_alone_in_rev-vdW-DF2": {"copies_by_their_bonds": {"C to 1 Ir (×3)": 3}}, "known_errors": ["Against 9 binding energies of H, O and small molecules on Ru, Rh and Ir, derived from measurements, the mean absolute error was 0.33 eV (29% of the mean size) in rev-vdW-DF2, 0.49 (43%) in r²SCAN+rVV10, 0.33 (29%) in optB88-vdW and 0.29 (25%) in RPBE. In rev-vdW-DF2, all of them were too strong. RPBE's error is mostly that of NH₃ and two alkanes, which it binds too weakly or not at all. In rev-vdW-DF2, 7 differences between them of over 0.2 eV (0.61 on average) were 25% off, and 100% had the right sign. So rev-vdW-DF2 missed our pass mark (0.2 eV and 25%, with differences under 50% off and 85% right in sign). Trends between faces are barely tested. No measured case had a halogen, a precursor or a large ligand, or was on Mo or a compound.", "That check is of clean faces. Among spectators only two values were checked, water's binding among O on Ru and CO's barrier to burning among O on Rh (with 0.44 of a layer, against the measured 0.5), and the mean absolute error was 0.18 eV (20% of the mean size) in rev-vdW-DF2, 0.33 (37%) in r²SCAN+rVV10, 0.18 (21%) in optB88-vdW and 0.27 (30%) in RPBE. These are too few for a pass.", "A lower arrangement may exist. A fragment that is no step's reactant has seldom had such a start.", "Of 161 random states and tops on covered faces, a search twice as long from another seed found one lower by over 0.1 eV for 29 (18%), by 1.12 eV at most, and only a higher one for 25. It found one for 1 of the 2 that had none.", "In 14 random cases with no spin in the narrower cells, VASP's r²SCAN+rVV10 gave the saddles' heights over their two ends within 0.008 eV of this program's on average (1.0% of their mean size), and 0.04 eV at worst."], "search": "The learned potential PET-MAD relaxed 72 starts, and then 32 changes to the lowest. Some were set aside, as it broke up (12 starts); it bonded to a spectator (9 starts). Another learned potential relaxed the lowest again. DFT relaxed 5 of the proposed structures.", "reaction": "2 CH4(g) + HI(g) → CH2CH2I* + 2.5 H2(g)", "its_energy_eV": {"covered": {"rev-vdW-DF2": 0.95, "r²SCAN+rVV10": 0.95, "optB88-vdW": 1.09, "RPBE": 3.19, "range": "2.24 eV, 145% of their mean size (0.14 eV without RPBE)", "signs": "agree"}, "clean": {"rev-vdW-DF2": 0.41, "r²SCAN+rVV10": 0.33, "optB88-vdW": 0.4, "RPBE": 1.79}}, "rise_from_the_clean_face_eV": {"rev-vdW-DF2": 0.54, "r²SCAN+rVV10": 0.62, "optB88-vdW": 0.69, "RPBE": 1.4, "range": "0.86 eV, 106% of their mean size (0.15 eV without RPBE)", "signs": "agree"}, "in_rev-vdW-DF2": {"bonded": "C to 1 Ir; I to 3 Ir", "bonded_on_the_clean_face": "C to 1 Ir; I to 1 Ir", "bonds_to_the_slab_Å": {"C1–Ir(s)": [2.14], "I7–Ir(s)": [2.73, 2.8, 2.97]}, "own_bonds_Å": {"C1–H2": 1.1, "C1–H3": 1.1, "C1–C4": 1.49, "C4–H5": 1.1, "C4–H6": 1.1, "C4–I7": 2.27}, "bader_charge_e": 0.08, "bader_charges_e": {"C1": -0.1, "H2": 0.03, "H3": -0.01, "C4": -0.13, "H5": 0.03, "H6": 0.04, "I7": 0.23}, "work_function_eV": {"the_layer_alone": 4.14, "with_it": 4.1}, "wavenumbers_cm-1": "50 76 101 128 243 295 376 466 635 758 960 973 1038 1075 1203 1367 1389 2918 2949 2989 3033", "to_the_nearest_spectators_Å": ["H2–H(l) 1.81", "H6–H(l) 2.48", "I7–H(l) 3.05"], "structure_Å": "C1 0.00 0.00 2.02; H2 0.69 -0.81 2.30; H3 0.50 0.95 2.27; C4 -1.22 -0.17 2.86; H5 -1.10 0.10 3.92; H6 -1.76 -1.12 2.73; I7 -2.75 1.33 2.09; Ir(s) -0.13 -0.11 -0.10; Ir(s) -4.24 2.32 -0.28; Ir(s) -2.90 -0.10 -0.22; Ir(s) -1.47 2.30 -0.21; H(l) 1.28 -2.51 2.53; H(l) -3.78 -2.54 2.46; H(l) -5.61 2.37 2.21"}, "run_times": ["a search for a fragment's layers with the learned potential PET-MAD (152 atoms): 3,305 s on 16 vCPUs (AMD EPYC).", "anneals by molecular dynamics, and relaxations with a learned potential, and not DFT (120 atoms): 92 s on one shared H100.", "relaxations with a learned potential, and not DFT, 2 runs (120 to 127 atoms): 1 to 2 s each on one shared H100.", "rev-vdW-DF2 relaxation of a slab in our DFT code, 10 runs (120 to 127 atoms): 122 to 399 s each on 16 vCPUs (AMD EPYC, Intel Xeon).", "rev-vdW-DF2 single point on a slab in our DFT code, with a search for lower electronic states, 5 runs (120 to 127 atoms): 62 to 1,774 s each on 16 vCPUs (AMD EPYC, Intel Xeon).", "a search for a fragment's poses with the learned potential PET-MAD (103 atoms): 486 s on 16 vCPUs (AMD EPYC).", "a search for a fragment's poses among spectators with the learned potential PET-MAD (127 atoms): 510 s on 16 vCPUs (AMD EPYC).", "r²SCAN+rVV10 single point on a slab in our DFT code, with a search for lower electronic states, 2 runs (120 to 127 atoms): 332 to 402 s each on 16 vCPUs (AMD EPYC).", "optB88-vdW single point on a slab in our DFT code, with a search for lower electronic states, 2 runs (120 to 127 atoms): 81 to 90 s each on 16 vCPUs (AMD EPYC).", "RPBE single point on a slab in our DFT code, with a search for lower electronic states, 2 runs (120 to 127 atoms): 90 to 95 s each on 16 vCPUs (AMD EPYC, Intel Xeon).", "rev-vdW-DF2 force constants of an adsorbate by finite differences in our DFT code, 2 runs (127 atoms): 379 to 624 s each on 16 vCPUs (AMD EPYC)."]}